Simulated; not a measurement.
{"formula": "Eu3Ga5", "space_group": "Cmcm", "property": "orbital make-up of the electronic states", "method": {"name": "r²SCAN, with Löwdin's projections of the states", "program": "our DFT code", "known_error": "In our tests on 61 crystals, our DFT code and VASP agreed within 0.05 eV on a centre and 1 point on a share nine times in ten, but another choice of orbitals often changes a share by 10 to 60% of itself, and typically moves a centre by 0.1 eV, or by 0.3 for an early metal's d and 0.7 for a metal's p."}, "notes": ["Our DFT code projects the states on free atoms' orbitals, made orthogonal by Löwdin's method, and our own script averages over energy, so counts and shares are approximate.", "A shell's centre is the mean energy of the middle 80% of its filled states, over all its element's atoms, and its marks are the means around their 10% and 90% points. Its count includes its share of the bonds, so a formally empty shell has one too.", "Energies are from the Fermi level, and states are counted down to −12 eV, or −17 for Eu 5d, Ga 4s and Ga 4p. A shell may have gaps between its marks, so its centre is a mean and needn't be a level. Weight in a distant band can pull a mark far out, and the centre too.", "Densities of states are of both spins, and are converged to about 5%, except beside narrow peaks and in dips. Those at the Fermi level are averaged over about 0.1 eV, so beside a steep edge they take in its tail.", "The rest of the states lies in shells that aren't named, such as most elements' outer s, or in no orbital, as between the atoms. Most metals' empty p shells aren't projected on, so their neighbours' counts and shares take in part of that weight.", "The d shell of Eu is wide enough to take in part of the neighbours' states, so its weight in the filled states and at the Fermi level can be too high.", "These states are calculated without spin–orbit coupling, which would split Eu 4f.", "The remaining notes are on the crystal's structure and ground state.", "A measured crystal that otherwise matches it is reported with a distortion to a lower symmetry, which the calculated one lacks.", "r²SCAN puts Eu's filled 4f levels too high, which narrows the gap of a compound of divalent Eu or closes it, and its volume can be 5% too small.", "r²SCAN can choose the wrong magnetic order in a metal."], "values": {"filled_shells": {"Eu 5d": {"electrons_per_atom": 1.6, "centre_eV": -2.68, "lower_mark_eV": -7.2, "upper_mark_eV": -0.4}, "Eu 4f": {"electrons_per_atom": 6.8, "centre_eV": -0.36, "lower_mark_eV": -0.5, "upper_mark_eV": -0.2}, "Ga 4s": {"electrons_per_atom": 1.0, "centre_eV": -6.39, "lower_mark_eV": -8.9, "upper_mark_eV": -3.0}, "Ga 4p": {"electrons_per_atom": 2.0, "centre_eV": -2.48, "lower_mark_eV": -6.8, "upper_mark_eV": -0.6}}, "states_at_the_fermi_level_per_eV_per_atom": 0.54, "mean_states_per_eV_per_atom_in_ranges_from_the_fermi_level": {"−1.5 to 0 eV": 2.2, "−0.3 to 0 eV": 2.5, "0 to 0.3 eV": 0.38, "0 to 1.5 eV": 0.51}, "shares_at_the_fermi_level_percent": {"Eu 4f": 50, "Ga 4p": 24, "Eu 5d": 21, "Ga 4s": 2, "the rest": 2}, "states_at_the_fermi_level_per_eV_per_atom_of_its_element": {"Eu 5d": 0.3, "Eu 4f": 0.72, "Ga 4s": 0.02, "Ga 4p": 0.21}}, "structure": {"cell": {"a": 4.549, "b": 10.853, "c": 15.083}, "sites": [["Eu", "4c", 0, 0.1217, 0.25], ["Eu", "8f", 0, 0.4085, 0.1096], ["Ga", "4c", 0, 0.8262, 0.25], ["Ga", "8f", 0, 0.1162, 0.0328], ["Ga", "8f", 0, 0.2944, 0.5976]], "relaxed_in": "r²SCAN", "starting_structure": "a measured one from the Crystallography Open Database"}, "ground_state": {"method": "r²SCAN", "program": "our DFT code", "energy_above_hull_meV_per_atom": 0, "magnetic_order": "antiferromagnetic"}, "notes_on_the_results": {"notes": ["Within 1.5 eV of the Fermi level the density of states, per eV and atom and averaged over about 0.1 eV, is highest (9.18) at −0.35 eV. It stays above half of that from −0.47 to −0.23 eV. Within 1.5 eV of the Fermi level it is lowest (0.35) at +0.25 eV.", "The remaining notes are on the crystal's structure and ground state.", "The crystal's relaxation began in space group Amm2 with 16 atoms in the primitive cell, and ended within 0.03 Å of the higher symmetry of space group Cmcm."]}, "run_times": {"this_property": ["Our DFT code, r²SCAN single point with density of states (32 atoms, 96 k-points, 450-point k-mesh for the density of states, spin-polarised): 5.9 min on 16 vCPUs (AMD EPYC)."]}}